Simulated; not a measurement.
{"formula": "KCuF3", "space_group": "I4/mcm", "property": "band gap and magnetic moments under pressure", "method": {"name": "r²SCAN, from cells of slightly less and more volume with the shape and atoms relaxed, at 0 K", "program": "dft", "known_error": "In our tests of r²SCAN on nine mostly stiff crystals without moments, the gap's dE/d ln V was on average 1.0 eV from the measured one and its dE/dP 7 meV per GPa, though a soft crystal's error per GPa can be many times that, and those tests say nothing of a magnet's slopes."}, "notes": ["The remaining notes are on the crystal's structure and ground state.", "r²SCAN can choose the wrong magnetic order, or give one to a crystal that really has none."], "caution": "The crystal's structure or ground state is in some doubt; see the notes after the results.", "structure": {"cell": {"a": 5.828, "c": 7.812}, "sites": [["K", "4a", 0, 0, 0.25], ["Cu", "4d", 0, 0.5, 0], ["F", "4b", 0, 0.5, 0.25], ["F", "8h", 0.2287, 0.7287, 0]], "relaxed_in": "r²SCAN", "starting_structure": "a measured one from the Crystallography Open Database"}, "values": {"gap_slope_with_pressure_meV_per_GPa": -64.0, "gap_slope_with_log_volume_eV": 3.85, "least_direct_gap_slope_with_log_volume_eV": 3.8, "log_moment_slope_with_log_volume": 0.09, "hydrostatic_bulk_modulus_GPa": 60.1}, "ground_state": {"method": "r²SCAN", "program": "dft", "energy_above_hull_meV_per_atom": 0, "band_gap_eV": 1.26, "magnetic_order": "antiferromagnetic"}, "notes_on_the_results": {"notes": ["With 2% less and more volume (steps of 0.02 in ln V), and the shape and atoms relaxed, in the same magnetic order, the pressure changes by +1.30 and −1.10 GPa, which is a bulk modulus of 60.1 GPa. Each 1% of volume changes a by 0.44% and c by 0.12%.", "The r²SCAN gap changes by −77 meV when squeezed and by +77 meV when stretched, so dE/d ln V is 3.85 eV and dE/dP is −64.0 meV per GPa.", "The least direct gap changes by −74 meV when squeezed and by +78 meV when stretched, so its dE/d ln V is 3.80 eV and its dE/dP is −63.2 meV per GPa.", "The integral of the spin density's size, which is 0.19 μB per atom, changes by −0.21% when squeezed and by +0.16% when stretched, so d ln m/d ln V is 0.09.", "The remaining notes are on the crystal's structure and ground state.", "Without a U, the gap in r²SCAN of a compound with moments on an open d shell can be several times too narrow."]}, "run_times": {"this_property": ["r²SCAN relaxation in a fixed cell, 5 runs (20 atoms, 150 k-points, spin-polarised): from 11 s (1 step) to 17 s (3 steps) on 16 vCPUs (AMD EPYC), summing to 73 s.", "r²SCAN single point with band energies, 3 runs (20 atoms, 150 k-points, spin-polarised): from 13 s (bands at 19 k-points) to 16 s (bands at 30 k-points) on 16 vCPUs (AMD EPYC), summing to 43 s.", "Together these used 31 vCPU-minutes."]}}